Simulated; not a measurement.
{"formula": "Ti4FeSi", "space_group": "P4/mcc", "property": "relaxed structure and formation energy", "method": {"name": "r²SCAN", "program": "dft", "known_error": "On magnetic metals in our tests, it missed measured formation enthalpies by 0.08 eV per atom and volumes by 2% on average. Its competing phases and elements may have used any of our builds. Put on one zero, their energies agreed within 0.13 meV per atom in nine of ten, but about one magnetic run in fifty ended in another state."}, "notes": ["A learned potential took the relaxation's first steps, and DFT finished it. No distortion of lower symmetry was looked for, except any that an order of spins or orbitals brings, so the crystal may be unstable against one.", "The hull is built from a list of measured and predicted phases of these elements, in the same method. Most of those were relaxed by a learned potential and then loosely by DFT, which in a few left the potential's cell as it was.", "In our tests the cohesive energies of 22 transition metals missed by 0.4 eV per atom on average, and a compound carries its elements' errors in proportion.", "The states at the Fermi level are averaged over about 0.1 eV.", "The formation energy is relative to ω-Ti (lower in r²SCAN than its usual form), ferromagnetic bcc Fe and diamond Si.", "Our list of phases has no other structure of this formula, so none was compared.", "r²SCAN puts the magnetic metals Cr, Fe and Co too low in energy beside many of their compounds, so one that has been made can seem unstable, most of all where that element is among its competing phases. In our tests, the formation energies of CoSb, Co₂P, Zr₂Co, HfCo₂, FeGe, FeSi and Cr₃Si lay about 0.1 to 0.2 eV per atom above measured ones, but those of Pt's alloys with Cr or Fe (CrPt₃, FePt, FePt₃ and Fe₃Pt) lay about as far below.", "r²SCAN can give a metal moments that are too large, or that the real one lacks, and can choose the wrong order."], "values": {"formation_energy_eV_per_atom": -0.335, "energy_above_hull_meV_per_atom": 98, "cohesive_energy_eV_per_atom": 5.01, "band_gap_eV": 0.0, "states_at_fermi_level_per_eV_per_atom": 0.65, "unenhanced_sommerfeld_coefficient_mJ_per_K2_per_mol_of_atoms": 1.54, "density_g_per_cm3": 4.95, "volume_Å3_per_atom": 15.41, "magnetic_order": "antiferromagnetic", "kind_of_order_is_decided_in_this_method": true, "net_moment_μB_per_formula_unit": 0.0, "dimensions_of_bonding": 3, "is_polar": false, "nearest_neighbours_Å": {"Fe–Fe": 2.47, "Si–Si": 2.47, "Ti–Fe": 2.59}, "neighbours": {"Ti": "2 Fe at 2.59 Å, 2 Si at 2.64 Å and 11 Ti at 2.75 to 3.30 Å", "Fe": "2 Fe at 2.47 Å and 8 Ti at 2.59 Å", "Si": "2 Si at 2.47 Å and 8 Ti at 2.64 Å"}, "lowest_mixture_of_other_formulas": [{"formula": "Ti2Si", "space_group": "I4/mcm", "share_of_atoms": 0.5, "formation_energy_eV_per_atom": -0.714, "structure_is_by_analogy": true}, {"formula": "TiFe", "space_group": "Pm-3m", "share_of_atoms": 0.333, "formation_energy_eV_per_atom": -0.228, "structure_is_from": "the Materials Project"}, {"formula": "Ti", "share_of_atoms": 0.167}], "energy_above_that_mixture_meV_per_atom": 98}, "structure": {"cell": {"a": 6.117, "c": 4.94}, "sites": [["Ti", "8m", 0.1551, 0.3375, 0], ["Fe", "2a", 0, 0, 0.25], ["Si", "2c", 0.5, 0.5, 0.25]], "relaxed_in": "r²SCAN", "before_relaxation": {"source": "a calculated one from the Alexandria database", "space_group": "P4/mcc", "cell": {"a": 6.03, "c": 5.086}, "sites": [["Ti", "8m", 0.1528, 0.3245, 0], ["Fe", "2a", 0, 0, 0.25], ["Si", "2c", 0.5, 0.5, 0.25]]}}, "run_times": {"relaxation_and_ground_state": ["The learned potential PET-OMat, first guess at the structure, which DFT may not use (12 atoms): 6 s on 4 vCPUs (Intel Xeon).", "r²SCAN single point, 8 runs (12 atoms): from 9 s (160 k-points, light settings) to 50 s (144 k-points, spin-polarised, light settings) on 4 vCPUs (Intel Xeon), summing to 3.4 min.", "r²SCAN single point, 12 runs (spin-polarised): from 9 s (24 atoms, 72 k-points, light settings) to 70 s (24 atoms, 90 k-points, light settings) on 16 vCPUs (Intel Xeon), summing to 4.9 min.", "r²SCAN relaxation, 3 runs (spin-polarised): from 21 s (12 atoms, 200 k-points, 8 steps) to 90 s (24 atoms, 120 k-points, 6 steps) on 16 vCPUs (Intel Xeon), summing to 2.3 min.", "r²SCAN single point (12 atoms, 144 k-points, spin-polarised, light settings): 5.3 min on 4 vCPUs (Intel Xeon).", "r²SCAN relaxation (24 atoms, 96 k-points, spin-polarised, 16 steps): 17 min on 16 vCPUs (Intel Xeon).", "r²SCAN single point with band energies (24 atoms, 250 k-points, bands at 74 k-points, spin-polarised): 66 s on 16 vCPUs (Intel Xeon).", "Together these used 7.3 vCPU-hours."]}}